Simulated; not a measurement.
{"formula": "Sr8Rh3Ag2", "space_group": "Cmmm", "property": "orbital make-up of the electronic states", "method": {"name": "r²SCAN, with Löwdin's projections of the states", "program": "our DFT code", "known_error": "In our tests on 61 crystals, our DFT code and VASP agreed within 0.05 eV on a centre and 1 point on a share nine times in ten, but another choice of orbitals often changes a share by 10 to 60% of itself, and typically moves a centre by 0.1 eV, or by 0.3 for an early metal's d and 0.7 for a metal's p."}, "notes": ["Our DFT code projects the states on free atoms' orbitals, made orthogonal by Löwdin's method, and our own script averages over energy, so counts and shares are approximate.", "A shell's centre is the mean energy of the middle 80% of its filled states, over all its element's atoms, and its marks are the means around their 10% and 90% points. Its count includes its share of the bonds, so a formally empty shell has one too.", "Energies are from the Fermi level, and states are counted down to −12 eV. A shell may have gaps between its marks, so its centre is a mean and needn't be a level. Weight in a distant band can pull a mark far out, and the centre too.", "Densities of states are of both spins, and are converged to about 5%, except beside narrow peaks and in dips. Those at the Fermi level are averaged over about 0.1 eV, so beside a steep edge they take in its tail.", "The rest of the states lies in shells that aren't named, such as most elements' outer s, or in no orbital, as between the atoms. Most metals' empty p shells aren't projected on, so their neighbours' counts and shares take in part of that weight.", "The empty d shell of Sr is projected on for the shares, and not for the counts.", "The d shell of Sr is wide enough to take in part of the neighbours' states, so its weight at the Fermi level can be too high."], "structure": {"cell": {"a": 10.543, "b": 15.223, "c": 5.261}, "sites": [["Sr", "4i", 0, 0.1165, 0], ["Sr", "4i", 0, 0.3867, 0], ["Sr", "8q", 0.2437, 0.3854, 0.5], ["Rh", "2c", 0.5, 0, 0.5], ["Rh", "4g", 0.249, 0, 0], ["Ag", "4j", 0, 0.2505, 0.5]], "relaxed_in": "r²SCAN", "starting_structure": "a calculated one from the Alexandria database"}, "values": {"filled_shells": {"Rh 4d": {"electrons_per_atom": 9.1, "centre_eV": -1.38, "lower_mark_eV": -1.9, "upper_mark_eV": -0.9}, "Ag 4d": {"electrons_per_atom": 9.9, "centre_eV": -5.06, "lower_mark_eV": -5.1, "upper_mark_eV": -5.0}}, "states_at_the_fermi_level_per_eV_per_atom": 0.41, "mean_states_per_eV_per_atom_in_ranges_from_the_fermi_level": {"−1.5 to 0 eV": 1.38, "−0.3 to 0 eV": 0.59, "0 to 0.3 eV": 0.37, "0 to 1.5 eV": 0.69}, "shares_at_the_fermi_level_percent": {"Sr 4d": 57, "Rh 4d": 16, "the rest": 27}, "states_at_the_fermi_level_per_eV_per_atom_of_its_element": {"Sr 4d": 0.38, "Rh 4d": 0.29, "Ag 4d": 0.009}}, "ground_state": {"method": "r²SCAN", "program": "our DFT code", "energy_above_hull_meV_per_atom": 82, "magnetic_order": "none"}, "notes_on_the_results": {"notes": ["Within 1.5 eV of the Fermi level the density of states, per eV and atom and averaged over about 0.1 eV, is highest (3.55) at −1.40 eV. It stays above half of that from −1.73 to −1.07 eV, which reaches beyond those 1.5 eV. Within 1.5 eV of the Fermi level it is lowest (0.36) at +0.20 eV."]}, "run_times": {"this_property": ["Our DFT code, r²SCAN single point with density of states, 2 runs (13 atoms, 112 k-points, 832-point k-mesh for the density of states): 33 to 93 s each on 16 vCPUs.", "Of these, the runs added for the analysis of the shells (methods run: r²SCAN) used 25 vCPU-minutes.", "Of these, the runs added for the analysis of the Fermi level (methods run: r²SCAN) used 8.8 vCPU-minutes.", "A calculation may also rest on runs that weren't added for it."]}}